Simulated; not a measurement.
{"formula": "CePt5Sb", "space_group": "P-1", "property": "relaxed structure and formation energy", "method": {"name": "r²SCAN", "program": "our DFT code", "known_error": "On alloys and other crystals with few anions or none in our tests, it missed measured formation enthalpies by 0.05 eV per atom and volumes by 1.5% on average. Its competing phases and elements may have used any of our builds. Put on one zero, their energies agreed within 0.13 meV per atom in nine of ten, but about one magnetic run in fifty ended in another state."}, "notes": ["A learned potential took the relaxation's first steps, and DFT finished it. No distortion of lower symmetry was looked for, except any that an order of spins or orbitals brings, so the crystal may be unstable against one.", "The values with spin–orbit coupling rest on a further run, with no atom moved and the spins started along c. All the others leave it out. In our tests on six compounds, our DFT code and VASP differed by 0.01 eV per atom on average in the coupling's effect on the formation energy.", "The hull is built from a list of measured and predicted phases of these elements, in the same method. Most of those were relaxed by a learned potential and then loosely by DFT, which in a few left the potential's cell as it was.", "In our tests the cohesive energies of 22 transition metals missed by 0.4 eV per atom on average, and a compound carries its elements' errors in proportion.", "The states at the Fermi level are averaged over about 0.1 eV.", "A label such as Ce1 counts that element's sites, in the structure's order.", "The formation energy is relative to fcc Ce, fcc Pt and rhombohedral Sb.", "r²SCAN leaves the 4f electron of trivalent Ce at the Fermi level, which can make an insulator a metal. A partly filled 4f shell has several states in r²SCAN, and a calculation can end in one that is up to 0.1 eV per atom above the lowest.", "r²SCAN can give a metal moments that are too large, or that the real one lacks, and can choose the wrong order.", "The moment on Ce is the spin alone, without the orbital moment, which opposes the spin and is usually larger."], "caution": "Some of these results are doubtful; see the notes after them.", "values": {"formation_energy_eV_per_atom": -0.772, "energy_above_hull_meV_per_atom": 0, "cohesive_energy_eV_per_atom": 5.76, "band_gap_eV": 0.0, "states_at_fermi_level_per_eV_per_atom": 0.57, "unenhanced_sommerfeld_coefficient_mJ_per_K2_per_mol_of_atoms": 1.34, "density_g_per_cm3": 15.81, "volume_Å3_per_atom": 18.57, "magnetic_order": "antiferromagnetic", "kind_of_order_is_decided_in_this_method": false, "net_moment_μB_per_formula_unit": 0.0, "formation_energy_with_spin_orbit_eV_per_atom": -0.734, "band_gap_with_spin_orbit_eV": 0.0, "states_at_fermi_level_with_spin_orbit_per_eV_per_atom": 0.65, "dimensions_of_bonding": 3, "is_polar": false, "nearest_neighbours_Å": {"Pt–Sb": 2.53, "Pt–Pt": 2.71, "Ce–Pt": 3.07}, "neighbours": {"Ce1": "12 Pt at 3.09 to 3.34 Å and 6 Sb (2 at 3.58, 2 at 3.65 and 2 at 3.69 Å)", "Ce2": "12 Pt at 3.07 to 3.36 Å and 2 Sb at 3.29 Å", "Pt1, Pt2 and Pt5": "2 Sb (1 at 2.60 to 2.61 and 1 at 3.11 to 3.16 Å), 7 Pt at 2.71 to 2.82 Å and 2 Ce at 3.26 to 3.36 Å", "Pt3": "9 Pt at 2.75 to 3.17 Å and 3 Ce (1 at 3.07 and 2 at 3.12 Å)", "Pt4": "1 Sb at 2.53 Å, 4 Pt at 2.77 to 3.09 Å and 3 Ce (1 at 3.09, 1 at 3.12 and 1 at 3.28 Å) [2 more Sb at 3.28 to 3.37 Å]", "Sb": "10 Pt (4 at 2.53 to 2.61 and 6 at 3.11 to 3.43 Å) and 4 Ce at 3.29 to 3.69 Å"}, "lowest_mixture_of_other_formulas": [{"formula": "CePt5", "space_group": "P6/mmm", "share_of_atoms": 0.643, "formation_energy_eV_per_atom": -0.792, "structure_is_from": "the Materials Project"}, {"formula": "PtSb2", "space_group": "Pa-3", "share_of_atoms": 0.214, "formation_energy_eV_per_atom": -0.53, "structure_is_from": "the Materials Project"}, {"formula": "CePt3", "space_group": "Pm-3m", "share_of_atoms": 0.143, "formation_energy_eV_per_atom": -1.011, "structure_is_from": "the Materials Project"}], "energy_above_that_mixture_meV_per_atom": -5}, "measured": ["Measured at an unlisted temperature, in space group R-3: a = 5.354 Å and c = 31.081 Å (Salamakha et al., Chemistry of Materials, 2011; COD 4000805). The relaxed volume is 1.1% larger. The relaxed crystal is less symmetric than the measured one: its cell's shape differs by strains of up to 1.1%, and its atoms are displaced by up to 0.12 Å.", "Measured on CeSbPt5 (R-3): volume 18.37 Å³/atom (293 K, diffraction)."], "structure": {"cell": {"a": 5.363, "b": 5.371, "c": 10.805, "alpha": 103.39, "beta": 90.86, "gamma": 119.68}, "sites": [["Ce", "1a", 0, 0, 0], ["Ce", "1f", 0.5, 0, 0.5], ["Pt", "2i", 0.0184, 0.1391, 0.721], ["Pt", "2i", 0.125, 0.6949, 0.7238], ["Pt", "2i", 0.1588, 0.3309, 0.498], ["Pt", "2i", 0.33, 0.6175, 0.9404], ["Pt", "2i", 0.4256, 0.4116, 0.2834], ["Sb", "2i", 0.3955, 0.7947, 0.1833]], "relaxed_in": "r²SCAN", "before_relaxation": {"source": "a measured one from the Crystallography Open Database", "space_group": "R-3", "cell": {"a": 5.354, "c": 31.081}, "sites": [["Ce", "3a", 0, 0, 0], ["Ce", "3b", 0, 0, 0.5], ["Pt", "6c", 0, 0, 0.166], ["Pt", "6c", 0, 0, 0.3134], ["Pt", "18f", 0.0015, 0.4526, 0.5733], ["Sb", "6c", 0, 0, 0.3944]]}}, "notes_on_the_results": {"notes": ["The crystal's relaxation began in space group R-3 with 14 atoms in the primitive cell, and didn't keep that symmetry.", "Another structure of this formula, a measured one (COD 4000805) in space group R-3, is level with the crystal, and has nearly the same volume.", "The magnetic order is undecided, since the lowest states are too close to rank with confidence."]}, "run_times": {"relaxation_and_ground_state": ["Our DFT code, r²SCAN single point (14 atoms, 49 k-points, spin-polarised): 4.2 min on 4 vCPUs (AMD EPYC).", "Our DFT code, r²SCAN single point, 7 runs: from 24 s (14 atoms, 242 k-points, light settings) to 39 min (56 atoms, 64 k-points, spin-polarised, light settings) on 16 vCPUs (AMD EPYC), summing to 77 min.", "Our DFT code, r²SCAN single point, 4 runs (spin-polarised, light settings): from 16 min (28 atoms, 128 k-points) to 2.5 h (56 atoms, 64 k-points) on 32 vCPUs, summing to 3.7 h.", "Our DFT code, r²SCAN relaxation, with its SCF unconverged (14 atoms, 196 k-points, spin-polarised): 2.1 min on 16 vCPUs (AMD EPYC).", "Our DFT code, r²SCAN relaxation (14 atoms, 196 k-points, spin-polarised, 5 steps): 28 min on 16 vCPUs (AMD EPYC).", "Our DFT code, r²SCAN single point, with its SCF unconverged, 4 runs (spin-polarised, light settings): from 8.3 min (28 atoms, 128 k-points) to 34 min (56 atoms, 64 k-points) on 16 vCPUs (AMD EPYC), summing to 66 min.", "Our DFT code, r²SCAN relaxation, 2 runs (28 atoms, 72 k-points, spin-polarised): 2.1 min (5 steps) and 3.2 min (9 steps) on 16 vCPUs (AMD EPYC).", "Our DFT code, r²SCAN single point, 3 runs (28 atoms, spin-polarised): from 48 s (128 k-points, light settings) to 2.5 min (192 k-points) on 16 vCPUs (AMD EPYC), summing to 4.8 min.", "Our DFT code, r²SCAN single point with band energies (28 atoms, 192 k-points, bands at 259 k-points, spin-polarised): 3.9 min on 16 vCPUs (AMD EPYC).", "Our DFT code, r²SCAN single point with density of states (28 atoms, 48 k-points, 384-point k-mesh for the density of states, spin-polarised): 1.7 min on 16 vCPUs (AMD EPYC).", "Our DFT code, r²SCAN+SOC single point with density of states (28 atoms, 48 k-points, 384-point k-mesh for the density of states): 9.1 min on 16 vCPUs (AMD EPYC).", "Together these used 171 vCPU-hours."]}}